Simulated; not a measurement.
{"formula": "K2U2MoO10", "space_group": "P2_1/c", "property": "Bader charges", "method": {"name": "r²SCAN, with Bader's analysis of the density", "program": "our DFT code", "known_error": "In our tests on over 100 crystals, our DFT code's and VASP's mean charges of an element differed by 0.01 e in the median, and by about 0.3 e at most, in perchlorates, where our DFT code's match a calculation with all the electrons."}, "notes": ["Sites are numbered by element in the order of the structure's list, and are given only where an element's atoms differ by 0.05 e or more.", "A Bader charge is not an oxidation state: in a salt it's usually smaller, and in an alloy it also counts how the atoms share the space.", "Our own script averages the atoms' charges, and gives any maximum of the density on a bond between two like atoms of a non-metal or metalloid to those atoms.", "The values leave out spin–orbit coupling.", "The remaining notes are on the crystal's structure and ground state.", "Where empty 5f levels set the gap, that in r²SCAN can be far narrower than a hybrid functional's, and we haven't tested it against measurement.", "With spin–orbit coupling a gap in r²SCAN is usually too narrow, so it needn't be nearer the real one than the gap without."], "caution": "The crystal's structure or ground state is in some doubt; see the notes after the results.", "structure": {"cell": {"a": 8.111, "b": 16.088, "c": 8.324, "beta": 104.9}, "sites": [["K", "4e", 0.0685, 0.0496, 0.2745], ["K", "4e", 0.3173, 0.2389, 0.0735], ["U", "4e", 0.374, 0.5774, 0.5842], ["U", "4e", 0.3917, 0.5741, 0.1069], ["Mo", "4e", 0.139, 0.7393, 0.7906], ["O", "4e", 0.0706, 0.225, 0.2563], ["O", "4e", 0.1675, 0.6773, 0.6238], ["O", "4e", 0.1803, 0.6712, 0.9636], ["O", "4e", 0.186, 0.5131, 0.5077], ["O", "4e", 0.21, -0.005, 0.5906], ["O", "4e", 0.2809, 0.6731, 0.3231], ["O", "4e", 0.4051, 0.5354, 0.8541], ["O", "4e", 0.4346, 0.1488, 0.377], ["O", "4e", 0.4508, 0.1501, 0.8416], ["O", "4e", 0.4788, 0.5428, 0.3696]], "relaxed_in": "r²SCAN", "starting_structure": "a measured one from the Crystallography Open Database"}, "values": {"mean_charges_e": {"K": 0.9, "U": 3.03, "Mo": 2.72, "O": -1.06}, "charges_of_unlike_sites_e": {"O1": -1.02, "O2": -1.07, "O3": -1.07, "O4": -0.98, "O5": -0.99, "O6": -1.11, "O7": -1.2, "O8": -1.01, "O9": -0.99, "O10": -1.14}, "mean_basin_volumes_Å3": {"K": 20.9, "U": 14.5, "Mo": 10.9, "O": 16.9}}, "ground_state": {"method": "r²SCAN", "program": "our DFT code", "energy_above_hull_meV_per_atom": 0, "magnetic_order": "none"}, "notes_on_the_results": {"notes": ["The basins leave out 5% of the cell, where the density is under 0.001 electrons per bohr³.", "The remaining notes are on the crystal's structure and ground state.", "The ground state's band edges weren't searched for again with spin–orbit coupling, so its gap with that may be too wide."]}, "run_times": {"this_property": ["Our DFT code, r²SCAN single point with Bader charges (60 atoms, 40 k-points): 1.9 min on 16 vCPUs (AMD EPYC)."]}}